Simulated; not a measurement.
{"formula": "Mn3FePt12", "space_group": "P4/mmm", "property": "plasma frequency and Fermi velocity", "method": {"name": "r²SCAN", "program": "The DFT code and BoltzTraP2 26.3.1", "known_error": "In our tests on 28 metals, its plasma frequencies missed the measured ones by 13% in the median and were mostly too high, most of all in the magnets Fe and FeSn, at 1.7 and 2.6 times the measured."}, "notes": ["BoltzTraP2 interpolated the bands from 3900 irreducible k-points. The sums over the Fermi surface are at 300 K, without spin–orbit coupling. The plasma frequency is Drude's, unscreened. All electrons are taken to have one mean free path λ, which isn't calculated. Correlations that make electrons heavier are left out.", "These are the figures of the magnetic order that is given, and can change much with that order.", "The remaining notes are on the crystal's structure and ground state.", "r²SCAN puts the magnetic metals Cr, Fe and Co too low in energy beside many of their compounds, so one that has been made can seem unstable, most of all where that element is among its competing phases.", "r²SCAN can give a metal moments that are too large, or that the real one lacks, and can choose the wrong order."], "values": {"plasma_frequency_eV": 5.15, "rms_fermi_velocity_1e5_m_per_s": 4.73, "resistivity_times_mean_free_path_1e-16_ohm_m2": 9.95, "lowest_plasma_frequency_eV": 4.9, "highest_plasma_frequency_eV": 5.27, "resistivity_times_mean_free_path_along_best_axis_1e-16_ohm_m2": 9.56, "resistivity_times_mean_free_path_along_worst_axis_1e-16_ohm_m2": 10.9, "spin_polarisation_of_current_percent": 25}, "structure": {"cell": {"a": 3.904, "c": 15.626}, "sites": [["Mn", "1a", 0, 0, 0], ["Mn", "2g", 0, 0, 0.2498], ["Fe", "1b", 0, 0, 0.5], ["Pt", "1c", 0.5, 0.5, 0], ["Pt", "1d", 0.5, 0.5, 0.5], ["Pt", "2h", 0.5, 0.5, 0.2512], ["Pt", "4i", 0, 0.5, 0.1253], ["Pt", "4i", 0, 0.5, 0.3773]], "relaxed_in": "r²SCAN", "starting_structure": "a calculated one from the Alexandria database"}, "ground_state": {"method": "r²SCAN", "program": "dft", "energy_above_hull_meV_per_atom": 2, "magnetic_order": "ferromagnetic"}, "notes_on_the_results": {"notes": ["The plasma frequency is 5.27 eV in the ab plane and 4.90 along c, with a root mean square of 5.15.", "The resistivity times λ is 9.56 × 10⁻¹⁶ Ω m² in the ab plane and 10.9 along c, with a harmonic mean of 9.95.", "The mean plasma frequency is 4.06 eV for the majority spin and 3.16 eV for the minority spin, which add in squares. In these sums the two spins have 0.40 and 0.27 states per eV and atom, with root-mean-square velocities of 4.84 and 4.57 × 10⁵ m/s. With one relaxation time, the current's spin polarisation is 25%, in favour of the majority spin."]}, "run_times": {"this_property": ["r²SCAN single point with band energies, 38 runs (16 atoms, 864 k-points, spin-polarised): from 44 s (bands at 44 k-points) to 3.2 min (bands at 244 k-points) on 16 vCPUs, summing to 51 min.", "BoltzTraP2, band interpolation and Boltzmann transport, 5 runs (16 atoms, 26 bands): from 10 s (44 irreducible k-points) to 37 s (1,467 irreducible k-points) on 4 vCPUs (AMD EPYC), summing to 95 s.", "BoltzTraP2, band interpolation and Boltzmann transport (16 atoms, 26 bands, 3,900 irreducible k-points): 1.8 min on 32 vCPUs (AMD EPYC).", "Together these used 15 vCPU-hours."]}}